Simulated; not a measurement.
{"formula": "CaNi2O3(O2)", "space_group": "Pmmn", "property": "surface energy and band edges", "of": {"face": "(0 2 1)", "termination": "2 O, with O at 0.32 Å beneath it as cut"}, "method": {"name": "r²SCAN on a slab, with HSE06 for the band edges that are marked so", "program": "dft", "known_error": "Magnets with a gap are untested, and on ten faces of other crystals ionisation energies were on average 0.8 eV too low in r²SCAN and 0.4 eV off in HSE06, and up to 1.7 and 1.1 too low."}, "notes": ["The slab was started in the crystal's magnetic order, and no other was tried at the face.", "The moments are sizes, for each element's outermost atoms, however deep those lie. Each is within a sphere whose radius is about 0.4 of its atom's shortest bond, so a change in that bond at the face changes the value by that alone.", "The cut breaks 7.4 Ni–O (1.80 to 1.94 Å) and 3.7 Ca–O (2.63 Å) bonds per nm², for the two new faces together.", "The slab's atoms weren't shaken in DFT, so any distortion that orders the orbitals at the face may have been missed. In our tests with a U on six faces whose ions have a choice of orbitals, shaking lowered two surface energies, by 12 and 23%.", "The slab is bare and stoichiometric. A learned potential (PET-OMat) chose its cut and starting positions, from which r²SCAN relaxed it, with its middle held. A reconstruction may have been missed.", "The remaining notes are on the crystal's structure and ground state.", "r²SCAN can choose the wrong magnetic order, or give one to a crystal that really has none."], "caution": "Some of these results are doubtful; see the notes after them.", "values": {"surface_energy_J_per_m2": 0.71, "ionisation_energy_eV": 5.64, "electron_affinity_eV": 5.29, "ionisation_energy_hse06_eV": 6.68, "electron_affinity_hse06_eV": 4.8, "gap_at_face_eV": 0.35, "tensile_surface_stress_averaged_over_directions_N_per_m": 0.3, "outer_atoms_move_out_from_slab_middle_A": {"O": 0.0}, "moment_within_spheres_of_topmost_atoms_μB": {"Ni": 1.6}, "their_moment_within_spheres_in_the_crystal_μB": {"Ni": 0.81}}, "structure": {"origin_choice": 2, "cell": {"a": 3.617, "b": 10.395, "c": 5.427}, "sites": [["Ca", "2a", 0.25, 0.25, 0.0591], ["Ni", "4e", 0.25, 0.6001, 0.5156], ["O", "2b", 0.25, 0.75, 0.6818], ["O", "4e", 0.25, 0.0687, 0.3982], ["O", "4e", 0.25, 0.6793, 0.191]], "relaxed_in": "r²SCAN", "starting_structure": "a calculated one from the Alexandria database", "slab": {"atoms": 160, "thickness_A": 18.8, "surface_cell": {"a": 7.23, "b": 15.46, "gamma": 103.5}}}, "ground_state": {"method": "r²SCAN", "program": "dft", "energy_above_hull_meV_per_atom": 161, "magnetic_order": "antiferromagnetic"}, "notes_on_the_results": {"notes": ["Those differ slightly, which adds to the error of any difference between the runs, and can by itself fail a check.", "In r²SCAN+U (U = 2.4 eV on Ni) the crystal has a gap of 0.39 eV. Here it's relaxed and cut without the U, which our slabs keep only for closed shells, or for magnets with a clear gap. The slab's d or f electrons may still have settled in other orbitals than the crystal's, which isn't checked directly.", "The remaining notes are on the crystal's structure and ground state.", "Without a U, the gap in r²SCAN of a compound with moments on an open d shell can be several times too narrow."]}, "run_times": {"this_property": ["The learned potential PET-OMat, first guess at the structure, which DFT may not use (32 atoms): 9 s on 4 vCPUs (Intel Xeon).", "The learned potential PET-OMat, screening and relaxations of candidate slabs, 4 runs: from 2.5 min (at most 96 atoms, 1 face) to 11 min (at most 200 atoms, 6 faces) on 16 vCPUs (AMD EPYC), summing to 22 min.", "r²SCAN relaxation in a fixed cell, 6 runs (spin-polarised, cell with vacuum): from 63 s (64 atoms, 20 k-points, 2 steps) to 17 min (160 atoms, 8 k-points, 6 steps) on 16 vCPUs, summing to 32 min.", "r²SCAN single point, 14 runs (spin-polarised): from 13 s (32 atoms, 84 k-points) to 17 min (160 atoms, 12 k-points, cell with vacuum) on 16 vCPUs, summing to 59 min.", "r²SCAN single point (160 atoms, 40 k-points, spin-polarised, cell with vacuum): 17 min on 32 vCPUs (Intel Xeon).", "HSE06 single point with band energies (32 atoms, 18 k-points, bands at 1 k-point, spin-polarised): 72 s on 16 vCPUs (Intel Xeon).", "r²SCAN single point with band energies, 4 runs (spin-polarised): from 11 s (32 atoms, 18 k-points, bands at 1 k-point) to 10 min (160 atoms, 8 k-points, bands at 17 k-points, cell with vacuum) on 16 vCPUs, summing to 20 min.", "HSE06 single point (64 atoms, 6 k-points, spin-polarised, cell with vacuum): 8.3 min on 16 vCPUs (AMD EPYC).", "HSE06 single point (96 atoms, 6 k-points, spin-polarised, cell with vacuum): 40 min on 32 vCPUs (Intel Xeon).", "r²SCAN relaxation in a fixed cell (96 atoms, 8 k-points, spin-polarised, cell with vacuum, 12 steps): 92 min on 16 vCPUs (AMD EPYC).", "HSE06 single point, with its SCF unconverged (96 atoms, 6 k-points, spin-polarised, cell with vacuum): 40 min on 32 vCPUs (Intel Xeon).", "HSE06 single point (96 atoms, 6 k-points, spin-polarised, cell with vacuum): 18 h on 32 vCPUs (Intel Xeon).", "Together these used 685 vCPU-hours.", "These runs were for 3 cuts of its faces together."]}}